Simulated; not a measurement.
{"formula": "RbInVBr6", "space_group": "P-31c", "property": "refractive index and optical absorption", "method": {"name": "r²SCAN+U+rVV10 by independent particles, moved to HSE06's gap, without excitons, local fields, phonons or spin–orbit coupling", "program": "dft", "known_error": "We have no test on magnets, and in our tests on 54 other crystals with direct gaps over 1.2 eV, it missed the refractive index measured below the gap by 3% on average."}, "notes": ["In a magnet one shift for all transitions is crude, and those within an ion's own shell, which colour many such crystals, are missing.", "Spin–orbit coupling, which is left out, may change the gap and this spectrum.", "The onsets share the error of HSE06's gap. In our tests on 44 magnetic insulators of 3d metals, HSE06 missed the measured gap, mostly an edge of absorption, by 0.7 eV on average, and was usually too wide.", "The remaining notes are on the crystal's structure and ground state.", "In our tests on five chlorides and bromides, the gap in r²SCAN with a U was up to 1.5 eV too narrow.", "r²SCAN+U+rVV10 can choose the wrong magnetic order, or give one to a crystal that really has none."], "caution": "Some of these results are doubtful; see the notes after them.", "values": {"refractive_index_at_long_wavelengths": 1.84, "electronic_permittivity": 3.38, "refractive_index_at_589_nm": 1.91, "refractive_index_at_589_nm_by_polarisation": {"across c": 1.94, "along c": 1.84}, "birefringence_at_long_wavelengths": 0.06, "birefringence_at_589_nm": 0.103, "abbe_number": null, "onset_of_direct_absorption_at_1_per_μm_eV": 2.81, "onset_above_band_gap_eV": 0.19, "onset_of_direct_absorption_at_10_per_μm_eV": 2.91, "direct_absorption_at_589_nm_per_μm": 0, "efficiency_of_an_ideal_solar_cell_0.5_μm_thick_by_direct_absorption_percent": 4.4}, "structure": {"cell": {"a": 6.859, "c": 15.122}, "sites": [["Rb", "2b", 0, 0, 0], ["In", "2c", "1/3", "2/3", 0.25], ["V", "2d", "2/3", "1/3", 0.25], ["Br", "12i", 0.0055, 0.3676, 0.6491]], "relaxed_in": "r²SCAN+U+rVV10 (U = 1 eV on V)", "starting_structure": "a calculated one from the Alexandria database"}, "ground_state": {"method": "r²SCAN+U+rVV10", "program": "dft", "energy_above_hull_meV_per_atom": 25, "magnetic_order": "antiferromagnetic"}, "notes_on_the_results": {"notes": ["Every transition is moved up by 0.70 eV, which makes the least direct gap 2.63 eV, as in HSE06. That is also its band gap, to within 0.02 eV.", "The transition across r²SCAN+U+rVV10's least direct gap is forbidden or nearly so: its Kane energy 2|p|²/m is under 0.01 eV. The first transition at that point whose mean Kane energy is 1 eV or more lies 1.58 eV higher.", "Some polarisation reaches 1 per μm at 2.79 eV, and each has done so by 4.13 eV. But they don't all reach it at once until 4.44 eV. By axis, it is first reached at 2.80 eV across c and 4.10 eV along c.", "Up to 10 eV, the mean ε₂, smoothed by 0.1 eV, has 5 peaks, of which the lowest in energy and the most prominent are 1.5 at 3.0 eV, 1.4 at 5.0 eV, 5.3 at 6.9 eV and 4.9 at 8.4 eV.", "The mean index rises by 0.0860 from 656 to 486 nm, for an Abbe number of 10.5, which doesn't count, since the crystal absorbs at or near those wavelengths.", "Sunlight (AM1.5G) offers 4.8 mA/cm² above the band gap of 2.62 eV, of which a film 500 nm thick on a mirror, with no reflection at its front, absorbs 2.1. With only the radiative loss of a perfect absorber with that gap, a film's efficiency would be 4.4%.", "The order of its spins splits polarisations that the given structure makes alike, so the spread of the onsets is unsure, and the birefringence may owe something to that order."]}, "run_times": {"this_property": ["HSE06 single point with band energies (36 atoms, 4 k-points, bands at 7 k-points, spin-polarised): 3.5 min on 32 vCPUs (Intel Xeon).", "r²SCAN+U+rVV10 single point with independent-particle optics (36 atoms, 54 k-points, 384 bands, k·p interpolation between the k-points, spin-polarised): 11 min on 16 vCPUs (Intel Xeon).", "r²SCAN+U+rVV10 single point with independent-particle optics (36 atoms, 54 k-points, 1 k-point for the optics, 91 empty bands, spin-polarised): 2.2 min on 16 vCPUs (Intel Xeon).", "Together these used 5.3 vCPU-hours."]}}